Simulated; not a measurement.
{"formula": "Mn3CuN", "space_group": "Pm-3m", "property": "barrier to an atom's migration", "of": {"atom": "Mn", "mechanism": "vacancy", "path": "the easiest"}, "method": {"name": "r²SCAN in a supercell, on paths from nudged elastic bands in the learned potential PET-OMat", "program": "The DFT code, with UPET 0.3.1 and ASE 3.30 for the paths", "known_error": "For vacancies in eight pure metals in our tests, plain r²SCAN missed measured barriers by 0.12 eV on average."}, "notes": ["The barrier is the least energy, above the lowest form of one isolated vacancy, at which the hops that were found join into an endless path. The energy to make the vacancy, its binding to other defects, and zero-point motion are left out.", "The supercell has 80 atoms and repeats every 11.1 Å, with the crystal's lattice held. The vacancy is neutral, since the crystal is a metal.", "The potential's own figures and the size corrections come from structures that the learned potential PET-OMat relaxed and DFT didn't. The potential was trained on PBE.", "Only hops between Mn's own sites were tried, though in an alloy a path through another element's may be lower.", "Each energy has its own size correction, for the strain between the defect and its periodic copies, which the potential finds in a cell of 320 atoms.", "The search follows a limited number of forms and hops, and can miss a lower path.", "Fixed settings of the search for hops, unless a run says otherwise: BFGS relaxes the defect's forms to 0.015 eV/Å or for 150 steps, whichever comes first. Each hop is first relaxed halfway along, in up to 5 of the roomiest ways past the atoms in between. Only hops that may bear on a barrier, and a few more, get a band, by one of those ways. Another way gets one only if its middle lies below that band's top, so a lower way can be missed. A band starts with 5 to 9 images between its ends, and has springs of 1 eV/Å² and the improved tangent. FIRE moves it to 0.3 eV/Å or for 25 steps, and then, with its top image climbing and looser limits for the others, to 0.04 eV/Å or for 80 steps. A band that passes a resting place is split there. A top image that hasn't settled is then moved on its own, by BFGS. A hop is given up if its ends relax to other places, if over 0.12 eV/Å is left on its top image, or if an atom jumps over 2.2 Å between images. In a larger cell BFGS relaxes each form and saddle to 0.01 eV/Å or for 110 steps, with a saddle kept from moving along its unstable mode, or along its band if none is found. It counts as lost there if its fastest atom's distance to one of its 4 nearest neighbours changes by over 0.3 Å. Any band still running 120 minutes into the search is stopped, and so is any relaxation at 180 minutes.", "Fixed settings of the denser bands in PET-OMat: up to 12 hops that still have no saddle, and may decide the easiest path or the barrier that was asked for, get such bands from two starts, and keep the lower. Those have 7 to 35 images between their ends, whatever number the run has set, and springs of 5 eV/Å². FIRE moves them whole for up to 250 steps, and only then do their top images climb, by BFGS. They are given up 220 minutes into the search, and in this potential the search's other two limits on time are 180 minutes longer than usual.", "Fixed settings of DFT's correction of a hop: it takes up to 10 quasi-Newton steps, which start from the potential's force constants and move no atom over 0.2 Å. They end once the next is predicted to change the energy by under 0.02 eV, or 0.06 after the last that is allowed, and that change is added. A saddle whose first forces reach 0.15 eV/Å (rms) is also tested by a step off it, if any step is left.", "The remaining notes are on the crystal's structure and ground state.", "r²SCAN can give a metal moments that are too large, or that the real one lacks, and can choose the wrong order.", "r²SCAN's large moments on Mn made several metals' volumes over 5% too large in our tests."], "caution": "Some of these results are doubtful; see the notes after them.", "structure": {"cell": {"a": 3.936}, "sites": [["Mn", "3c", 0, 0.5, 0.5], ["Cu", "1a", 0, 0, 0], ["N", "1b", 0.5, 0.5, 0.5]], "relaxed_in": "r²SCAN", "starting_structure": "a calculated one from the Materials Project"}, "values": {"barrier_eV": 0.97, "path_crosses_the_crystal": "in all three directions", "hops_calculated_in_DFT": [{"between": "two Mn sites", "length_Å": 2.78, "direction": "along ⟨110⟩", "saddle_above_the_lowest_form_eV": 0.97}], "neighbours_of_the_moving_atom": {"at_the_limiting_saddle": "1 N at 1.95 Å and 2 Cu at 2.41 Å", "nearest_other_atom_there": "Mn at 2.71 Å", "nearest_N_there_had_they_not_moved": "1.90 Å", "nearest_N_when_it_is_on_its_lattice_site": "2 at 1.97 Å"}, "size_correction_in_the_barrier_eV": -0.03, "by_the_learned_potential_alone": {"barrier_eV": 0.82, "energies_along_the_limiting_hop_without_size_correction_eV": [0.0, 0.18, 0.64, 0.85, 0.62, 0.16, 0.01], "limiting_hop_bows_by_Å": 0.4}}, "ground_state": {"method": "r²SCAN", "program": "dft", "energy_above_hull_meV_per_atom": 24, "magnetic_order": "ferromagnetic", "kind_of_order_is_decided_in_this_method": false}, "notes_on_the_results": {"notes": ["The supercell's net moment is 167.4 μB with the vacancy at rest, and 168.4 at the saddle, where the moving Mn has 3.5. Each was started from one pattern of spins, and other states of the spins or orbitals, which weren't searched, could shift the barrier.", "On the potential's vacancy and saddle, r²SCAN found forces of 0.14 eV/Å (rms). Relaxing them in r²SCAN moved atoms by up to 0.08 Å. That took 1 step for the vacancy and 2 steps for the saddle.", "Of 3 candidate hops, the potential has a finished band for 1. Those with no finished band include one of 3.94 Å along ⟨100⟩, whose roughly relaxed middle lies at 2.08 eV.", "For such a defect a potential can be much farther from DFT than for a simple ion in a salt. To the potential this lattice is stretched, with a mean tension of 4.3 GPa, which can shift its own values. PET-OMat takes no spins as input, and learned mostly from parallel ones.", "In the supercell the potential has 0.85 eV for the saddle that limits its own easiest path, and on the same structures, with no atom moved, a second potential, MACE-MPA-0, has 1.04 eV.", "The remaining notes are on the crystal's structure and ground state.", "Learned potentials relaxed some other structures of this formula and put them higher, and DFT didn't calculate them, so one may still be lower.", "The magnetic order is undecided, since the lowest states are too close to rank with confidence."]}, "run_times": {"this_property": ["The learned potential PET-OMat, relaxations and nudged elastic bands for a vacancy's hops, then single points of the smaller cell in MACE-MPA-0 (79 atoms, at least 1 path, minima and saddles relaxed again with 319 atoms): 2.3 min on 16 vCPUs (AMD EPYC).", "The learned potential PET-OMat, finite-difference Hessian to precondition DFT's steps, 2 runs (79 atoms): 72 to 74 s each on 4 vCPUs (AMD EPYC).", "r²SCAN single point, 6 runs (79 atoms, 4×4×4 k-mesh, spin-polarised): 1.7 to 6.7 min each on 16 vCPUs (AMD EPYC), summing to 20 min.", "Together these used 6.1 vCPU-hours."]}}